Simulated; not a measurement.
{"formula": "Gd3Ni8Al", "space_group": "P6_3/mmc", "property": "Mössbauer parameters", "of": {"nucleus": "155Gd"}, "method": {"name": "r²SCAN", "program": "dft", "known_error": "In our tests its isomer shifts missed 17 measured ones by 0.02 mm/s on average, of a range of 0.7."}, "notes": ["The parameters are for atoms at rest. Velocities are for the γ ray of 86.5 keV. The coupling is eQVzz, for the ground level's tabulated quadrupole moment Q of +1270 mb (Stone, IAEA, INDC(NDS)-0833, 2021). A site's number counts its element's sites in the structure's order.", "The isomer shift is against a source in SmPd₃, from the density at the nucleus by a straight line that is fitted to the measured shifts of 17 sites. Thirteen of those sites are in closely related silicides, and none is in an oxide. In our tests on three metals, Vzz was 0.4 to 1.6 times the measured one.", "Spin–orbit coupling is left out, which can move the gradients at and beside Gd. In our tests it moved some heavy elements' by next to nothing, and Bi's in Bi₂Se₃ by over half.", "The gradients are those of the magnetic state, whose order, uneven filling of the orbitals or slight distortion can give a site a gradient or an asymmetry that the structure's symmetry forbids.", "The remaining notes are on the crystal's structure and ground state.", "r²SCAN can give a metal moments that are too large, or that the real one lacks, and can choose the wrong order."], "caution": "The crystal's structure or ground state is in some doubt; see the notes after the results.", "structure": {"cell": {"a": 5.047, "c": 15.99}, "sites": [["Gd", "2c", "1/3", "2/3", 0.25], ["Gd", "4f", "1/3", "2/3", 0.0461], ["Ni", "2b", 0, 0, 0.25], ["Ni", "2d", "1/3", "2/3", 0.75], ["Ni", "12k", 0.1685, 0.337, 0.6267], ["Al", "2a", 0, 0, 0]], "relaxed_in": "r²SCAN", "starting_structure": "a calculated one from the Open Quantum Materials Database"}, "values": {"sites": {"Gd1": {"isomer_shift_mm_per_s": 0.21, "quadrupole_coupling_mm_per_s": 8.18, "Vzz_1e21_V_per_m2": 18.6, "asymmetry": 0, "Vzz_axis": "along c (towards a neighbouring Gd)"}, "Gd2": {"isomer_shift_mm_per_s": 0.04, "quadrupole_coupling_mm_per_s": 1.77, "Vzz_1e21_V_per_m2": 4.02, "asymmetry": 0, "Vzz_axis": "along c"}}, "mean_isomer_shift_mm_per_s": 0.1}, "ground_state": {"method": "r²SCAN", "program": "dft", "energy_above_hull_meV_per_atom": 49, "magnetic_order": "ferrimagnetic", "kind_of_order_is_decided_in_this_method": false}, "notes_on_the_results": {"notes": ["No hyperfine field is given, since in our tests at Eu and Gd its contact part was 3 to 8 times the whole measured field.", "The remaining notes are on the crystal's structure and ground state.", "The magnetic order is undecided, since the lowest states are too close to rank with confidence."]}, "run_times": {"this_property": ["r²SCAN single point with electric field gradients, 2 runs (24 atoms, spin-polarised): 69 s (400 k-points) and 5.2 min (676 k-points) on 16 vCPUs."]}}